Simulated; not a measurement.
{"formula": "C20H10F10", "space_group": "P-1", "property": "refractive index and optical absorption", "method": {"name": "r²SCAN+rVV10 by independent particles, moved to HSE06's gap, without excitons, local fields, phonons or spin–orbit coupling", "program": "dft", "known_error": "In our tests on three crystals of molecules or rare-gas atoms the refractive index was 6 to 9% too high, partly because their relaxed cells are denser than the measured ones."}, "notes": ["Local fields, which are strong in a molecule or a molecular ion, would lower the index most along its bonds, and can halve the birefringence.", "The onsets rest on HSE06's gap, which is too narrow in such crystals, and leave out excitons, which lower a real edge and so take back much of that error, or reverse it. In our two tests, that gap lay 0.3 and 0.4 eV above the measured edge of absorption.", "Coordinates of k are in the reciprocal axes of the conventional cell."], "caution": "The crystal's structure or ground state is in some doubt; see the notes after the results.", "structure": {"cell": {"a": 5.768, "b": 8.434, "c": 8.856, "alpha": 72.45, "beta": 83.35, "gamma": 79.41}, "sites": [["C", "2i", 0.0484, 0.0247, 0.0463], ["C", "2i", 0.0807, 0.2332, 0.1824], ["C", "2i", 0.0842, 0.4556, 0.7579], ["C", "2i", 0.1368, 0.4562, 0.2876], ["C", "2i", 0.1427, 0.6762, 0.8632], ["C", "2i", 0.1579, 0.0728, 0.1461], ["C", "2i", 0.2195, 0.3022, 0.2586], ["C", "2i", 0.2238, 0.5232, 0.8334], ["C", "2i", 0.292, 0.8502, 0.4029], ["C", "2i", 0.3567, 0.9432, 0.2274], ["H", "2i", 0.1477, 0.3354, 0.735], ["H", "2i", 0.2516, 0.7283, 0.922], ["H", "2i", 0.2465, 0.5067, 0.3474], ["H", "2i", 0.3966, 0.4561, 0.8693], ["H", "2i", 0.3921, 0.2371, 0.2951], ["F", "2i", 0.0927, 0.7875, 0.4131], ["F", "2i", 0.2628, 0.9533, 0.4942], ["F", "2i", 0.4195, 0.8204, 0.1534], ["F", "2i", 0.4443, -0.0086, 0.7735], ["F", "2i", 0.4645, 0.7225, 0.4586]], "relaxed_in": "r²SCAN+rVV10", "starting_structure": "a measured one from the Crystallography Open Database"}, "values": {"refractive_index_at_long_wavelengths": 1.93, "electronic_permittivity": 3.73, "refractive_index_at_589_nm": 2.43, "refractive_index_at_589_nm_by_polarisation": {"at 50° from c": 1.49, "at 38° from a": 1.84, "at 32° from b": 3.48}, "birefringence_at_long_wavelengths": 0.943, "birefringence_at_589_nm": 1.982, "abbe_number": null, "onset_of_direct_absorption_at_1_per_μm_eV": 2.38, "onset_above_band_gap_eV": 0.01, "onset_of_direct_absorption_at_10_per_μm_eV": 2.39, "direct_absorption_at_589_nm_per_μm": 0, "efficiency_of_an_ideal_solar_cell_0.5_μm_thick_by_direct_absorption_percent": 12.8}, "ground_state": {"method": "r²SCAN+rVV10", "program": "dft", "energy_above_hull_meV_per_atom": 324, "magnetic_order": "none"}, "notes_on_the_results": {"notes": ["Every transition is moved up by 0.52 eV, which makes the least direct gap 2.38 eV, as in HSE06. That is also its band gap, to within 0.02 eV.", "The transition across r²SCAN+rVV10's least direct gap, at the zone-boundary point k = (0, 0, 0.5), is allowed: its Kane energy 2|p|²/m is 1.59 eV, as a mean over polarisations.", "Some polarisation reaches 1 per μm at 2.38 eV, and each has done so by 3.59 eV. But they don't all reach it at once until 4.78 eV.", "Up to 9 eV, the mean ε₂, smoothed by 0.1 eV, has 5 peaks, of which the lowest in energy and the most prominent are 8.5 at 2.5 eV, 1.8 at 4.9 eV, 4.5 at 6.0 eV and 2.1 at 7.0 eV.", "The mean index doesn't rise from 656 nm to 486, where it is 2.23 and 2.20, so it has no Abbe number.", "Sunlight (AM1.5G) offers 7.9 mA/cm² above the band gap of 2.37 eV, of which a film 500 nm thick on a mirror, with no reflection at its front, absorbs 6.7. With only the radiative loss of a perfect absorber with that gap, a film's efficiency would be 12.8%.", "The remaining notes are on the crystal's structure and ground state.", "Its volume ends 10% smaller than in the measured structure from which it began. The calculation leaves out thermal and zero-point expansion.", "In our tests on crystals of molecules, so narrow a gap in r²SCAN+rVV10 was typically 25 to 40% narrower than HSE06's, which may itself be too narrow."]}, "run_times": {"this_property": ["HSE06 single point with band energies (40 atoms, 24 k-points, bands at 7 k-points): 64 s on 16 vCPUs (Intel Xeon).", "r²SCAN+rVV10 single point with independent-particle optics (40 atoms, 45 k-points, 178 bands, k·p interpolation between the k-points): 50 s on 16 vCPUs (Intel Xeon).", "r²SCAN+rVV10 single point with independent-particle optics (40 atoms, 45 k-points, 1 k-point for the optics, 53 empty bands): 23 s on 16 vCPUs (Intel Xeon).", "Together these used 37 vCPU-minutes."]}}